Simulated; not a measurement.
{"material": "amorphous Al₀.₆Si₀.₄O₁.₇ on InGaP₂", "family": "amorphous insulators on silicon, germanium and other cubic channels", "design": {"channel": "InGaP2", "host": "Al", "guest": "Si", "share": 0.4, "nitrogen": 0}, "what": "one periodic stack of amorphous Al₀.₆Si₀.₄O₁.₇ and InGaP₂(001), with two interfaces", "formula": "Al34Ga24In24O109P40Si23", "method": "A stack is periodic, with two abrupt interfaces on InGaP₂(001), and has no native oxide, interlayer, hydrogen or fixed charge. Both of the channel's faces end in Ga and In. The insulator has just enough extra anions to take the electrons of the faces' cut bonds. The channel is an unstrained, ordered cell of eight atoms, and not a random alloy. The insulator was melted and quenched between the faces by the learned potential PET-MAD, with every mass set to 25 u, under restraints that keep the channel whole, its back bonds free of anions, the anions apart and the film unpolarised. Then r²SCAN relaxed it for up to about eight steps at one k-point, with the channel's inner planes held, and lined up the two sides by the potentials at their atoms. The insulator's edges are medians over 6 cells of the glass alone, which PET-MAD quenched and r²SCAN relaxed. They are from PBE0 with 1/ε∞ of exact exchange, in one snapshot of PET-MAD's zero-point and 300 K vibrations. The channel's edges are HSE06's at r²SCAN's lattice, with the valence edge raised as spin–orbit coupling raises r²SCAN's. The code is our DFT code, but for the channel's lattice and spin–orbit shift and the glass's ε∞, which are VASP's.", "check_against_measurements": {"summary": "This method failed its check, against internal photoemission from one group on 12 channels and photoemission from seven groups on silicon. Between channels, a change in the insulator's conduction edge over the channel's valence edge was 0.68 eV off (root mean square), where 0.5 was allowed and predicting no change gives 0.70. A change of insulator was 0.69 eV off for electrons, against 0.64, and 0.87 for holes, against 0.92. Without silica, both were about twice as far off as predicting no change. Against internal photoemission, the conduction edges of insulators other than silica lay 0.5 eV too low on silicon, on average, and 0.5 eV too high on germanium. Barriers for holes were 0.7 eV too high on average, and Al₂O₃'s and HfO₂'s on silicon 0.9 to 2.3 eV too high. Nine of the alloy channels weren't compared, SiGe among them. The channel's gap, which the barrier for electrons subtracts, is unchecked, as are the density, the permittivity and the bonds.", "properties": {}}, "caveats": ["The potential feels no long-range field, and it sets where the ions near the interface end up, and so the interface's dipole. Melting eight pairs again in r²SCAN moved their mean barriers by up to 0.7 eV, and the standard errors leave that out.", "A stack has a gap if r²SCAN gives it over 0.3 eV at its one k-point. The others are averaged in, and the mean is unsound if they are the majority.", "By our own rule, a cell is partly crystallised if its cations' strongest Bragg peak is over half a perfect crystal's. Glassy ones have 0.15 to 0.4 of it, and some lie between.", "The hybrid's gaps of these glasses can miss those of real films by about 2 eV either way. Silica's is 9.9 eV against a measured 8.9 (Afanas'ev and Stesmans, 2000)."], "this_stack": {"electron_barrier_ev": 3.042, "hole_barrier_ev": 3.358, "r2scan_gap_at_one_k_point_ev": 1.888}, "mean_of_all_stacks": {"electron_barrier_ev": 2.999, "hole_barrier_ev": 3.4, "percent_with_a_gap": 100.0}, "partly_crystallised": false, "strongest_bragg_peak_of_the_cations": 0.287, "mean_atom_of_the_channel_faces": {"bonds_to_insulator_anions": 2.25, "bonds_to_insulator_cations": 0.25, "bonds_along_the_face": 0.0, "share_with_under_four_bonds": 0.062}, "largest_force_left_ev_angstrom": 0.083, "quench_ps": 13.8, "structure_from_learned_potential": {"lattice_angstrom": [[11.355, 0.0, 0.0], [0.0, 11.355, 0.0], [0.0, 0.0, 33.288]], "sites_fractional": [["Ga", 0.9807, 0.0327, 0.4253], ["In", 0.2629, 0.2687, 0.4308], ["Ga", 0.9759, 0.4647, 0.4214], ["In", 0.2582, 0.799, 0.4376], ["Ga", 0.5188, 0.9982, 0.4135], ["In", 0.7364, 0.2583, 0.4199], ["Ga", 0.4831, 0.5055, 0.4197], ["In", 0.742, 0.7357, 0.4347], ["P", 0.1172, 0.3644, 0.382], ["P", 0.3847, 0.1311, 0.384], ["P", 0.1025, 0.886, 0.3897], ["P", 0.3678, 0.6467, 0.3871], ["P", 0.5995, 0.3798, 0.3805], ["P", 0.879, 0.1413, 0.3777], ["P", 0.6283, 0.8559, 0.3812], ["P", 0.8828, 0.6213, 0.3863], ["Ga", 0.0036, 0.251, 0.3379], ["In", 0.2447, 1.0, 0.3432], ["Ga", 0.999, 0.7493, 0.3439], ["In", 0.2485, 0.5036, 0.3424], ["Ga", 0.4951, 0.2485, 0.3392], ["In", 0.752, 0.9982, 0.3404], ["Ga", 0.4971, 0.7463, 0.3409], ["In", 0.7501, 0.5023, 0.3412], ["P", 0.1144, 0.125, 0.2985], ["P", 0.3856, 0.375, 0.2985], ["P", 0.1144, 0.625, 0.2985], ["P", 0.3856, 0.875, 0.2985], ["P", 0.6144, 0.125, 0.2985], ["P", 0.8856, 0.375, 0.2985], ["P", 0.6144, 0.625, 0.2985], ["P", 0.8856, 0.875, 0.2985], ["Ga", 0.0, 0.0, 0.2558], ["In", 0.25, 0.25, 0.2558], ["Ga", 0.0, 0.5, 0.2558], ["In", 0.25, 0.75, 0.2558], ["Ga", 0.5, 0.0, 0.2558], ["In", 0.75, 0.25, 0.2558], ["Ga", 0.5, 0.5, 0.2558], ["In", 0.75, 0.75, 0.2558], ["P", 0.1144, 0.375, 0.2132], ["P", 0.3856, 0.125, 0.2132], ["P", 0.1144, 0.875, 0.2132], ["P", 0.3856, 0.625, 0.2132], ["P", 0.6144, 0.375, 0.2132], ["P", 0.8856, 0.125, 0.2132], ["P", 0.6144, 0.875, 0.2132], ["P", 0.8856, 0.625, 0.2132], ["Ga", 0.0, 0.25, 0.1706], ["In", 0.25, 0.0, 0.1706], ["Ga", 0.0, 0.75, 0.1706], ["In", 0.25, 0.5, 0.1706], ["Ga", 0.5, 0.25, 0.1706], ["In", 0.75, 0.0, 0.1706], ["Ga", 0.5, 0.75, 0.1706], ["In", 0.75, 0.5, 0.1706], ["P", 0.1144, 0.125, 0.1279], ["P", 0.3856, 0.375, 0.1279], ["P", 0.1144, 0.625, 0.1279], ["P", 0.3856, 0.875, 0.1279], ["P", 0.6144, 0.125, 0.1279], ["P", 0.8856, 0.375, 0.1279], ["P", 0.6144, 0.625, 0.1279], ["P", 0.8856, 0.875, 0.1279], ["Ga", 0.9969, 0.0067, 0.0859], ["In", 0.2537, 0.2476, 0.0857], ["Ga", 0.0074, 0.4978, 0.0844], ["In", 0.2503, 0.7489, 0.0837], ["Ga", 0.5005, 0.9993, 0.0865], ["In", 0.7568, 0.2451, 0.085], ["Ga", 0.5031, 0.5042, 0.0867], ["In", 0.7508, 0.744, 0.0846], ["P", 0.1331, 0.3773, 0.0392], ["P", 0.395, 0.1251, 0.0436], ["P", 0.12, 0.8922, 0.0454], ["P", 0.3922, 0.6212, 0.0414], ["P", 0.6344, 0.3928, 0.0473], ["P", 0.8931, 0.1304, 0.0396], ["P", 0.6173, 0.8802, 0.0429], ["P", 0.8857, 0.6124, 0.0416], ["Ga", 0.0155, 0.2585, 0.9943], ["In", 0.2284, 0.0447, 0.9983], ["Ga", 0.9793, 0.7761, 0.0156], ["In", 0.3165, 0.4455, 0.9983], ["Ga", 0.5314, 0.2522, 0.0118], ["In", 0.7774, 0.9736, 0.001], ["Ga", 0.4741, 0.7857, 0.0043], ["In", 0.7639, 0.4847, 0.9884], ["O", 0.4768, 0.2456, 0.6246], ["O", 0.3711, 0.5453, 0.9466], ["O", 0.986, 0.241, 0.5126], ["O", 0.5996, 0.2611, 0.8268], ["O", 0.405, 0.9341, 0.7049], ["O", 0.2177, 0.1738, 0.6447], ["Al", 0.4396, 0.8752, 0.6598], ["Si", 0.0255, 0.5959, 0.7683], ["Al", 0.9069, 0.2463, 0.8161], ["Al", 0.9132, 0.806, 0.6517], ["O", 0.031, 0.8569, 0.5229], ["O", 0.7803, 0.7201, 0.6566], ["O", 0.7271, 0.0206, 0.9406], ["Al", 0.4455, 0.3658, 0.5884], ["Al", 0.2384, 0.6124, 0.9219], ["O", 0.8778, 0.5015, 0.6416], ["Al", 0.8902, 0.5038, 0.8427], ["O", 0.6704, 0.0989, 0.6123], ["O", 0.1088, 0.713, 0.7639], ["Al", 0.3628, 0.1365, 0.6195], ["Al", 0.3894, 0.9795, 0.4937], ["Si", 0.9938, 0.7401, 0.4985], ["Si", 0.4938, 0.5899, 0.6907], ["O", 0.3809, 0.5407, 0.6682], ["Si", 0.1729, 0.8154, 0.7909], ["O", 0.1223, 0.6974, 0.4733], ["O", 0.3151, 0.5947, 0.8746], ["Al", 0.7446, 0.5699, 0.6463], ["O", 0.8064, 0.1896, 0.8552], ["O", 0.312, 0.9808, 0.9274], ["O", 0.7457, 0.2433, 0.7647], ["O", 0.7786, 0.2961, 0.6396], ["O", 0.7514, 0.7979, 0.9062], ["Al", 0.5252, 0.9155, 0.8355], ["O", 0.7776, 0.0398, 0.7283], ["Al", 0.6552, 0.1585, 0.8595], ["Si", 0.512, 0.5199, 0.9282], ["O", 0.6873, 0.5719, 0.5972], ["O", 0.6178, 0.7644, 0.4974], ["O", 0.9198, 0.0972, 0.794], ["O", 0.1813, 0.0014, 0.7014], ["O", 0.0248, 0.2273, 0.8555], ["Al", 0.3569, 0.476, 0.5012], ["O", 0.1558, 0.2746, 0.7195], ["Si", 0.0943, 0.1653, 0.4996], ["O", 0.6102, 0.587, 0.4487], ["Si", 0.2976, 0.988, 0.7297], ["O", 0.8655, 0.1919, 0.9341], ["O", 0.2148, 0.2535, 0.4993], ["O", 0.9009, 0.9913, 0.8723], ["O", 0.4718, 0.7955, 0.9485], ["O", 0.2234, 0.5172, 0.5205], ["Al", 0.2787, 0.2518, 0.759], ["Al", 0.1819, 0.767, 0.6142], ["Si", 0.5623, 0.6353, 0.4923], ["O", 0.6436, 0.0843, 0.4351], ["O", 0.3329, 0.1203, 0.743], ["O", 0.9414, 0.395, 0.9689], ["O", 0.5877, 0.6164, 0.907], ["O", 0.4527, 0.9358, 0.5381], ["Al", 0.6584, 0.7853, 0.6828], ["Al", 0.645, 0.2457, 0.618], ["O", 0.4022, 0.3508, 0.5331], ["O", 0.8413, 0.8766, 0.787], ["O", 0.8618, 0.3751, 0.4466], ["O", 0.8157, 0.411, 0.5326], ["O", 0.9319, 0.8534, 0.7033], ["O", 0.6418, 0.0013, 0.8649], ["O", 0.097, 0.1183, 0.4533], ["O", 0.9545, 0.4405, 0.8864], ["O", 0.8777, 0.7528, 0.4738], ["Si", 0.6871, 0.3322, 0.7966], ["Si", 0.1537, 0.9235, 0.5307], ["O", 0.3965, 0.9815, 0.8525], ["O", 0.4836, 0.7613, 0.8405], ["Al", 0.9212, 0.1452, 0.8869], ["O", 0.4219, 0.6151, 0.4926], ["O", 0.3275, 0.8773, 0.9952], ["O", 0.4181, 0.1685, 0.8984], ["O", 0.0095, 0.5469, 0.8129], ["Si", 0.7275, 0.1649, 0.9438], ["O", 0.2454, 0.9114, 0.493], ["O", 0.0418, 0.8079, 0.6271], ["Si", 0.7345, 0.0608, 0.4743], ["O", 0.2602, 0.9, 0.7661], ["O", 0.6233, 0.5411, 0.6776], ["Al", 0.8619, 0.316, 0.4971], ["Al", 0.3868, 0.8719, 0.5828], ["O", 0.1929, 0.6185, 0.6082], ["Al", 0.9404, 0.9592, 0.8184], ["O", 0.5961, 0.449, 0.9591], ["Si", 0.9021, 0.3641, 0.6481], ["O", 0.7034, 0.8889, 0.5791], ["O", 0.2111, 0.116, 0.8717], ["O", 0.8448, 0.5738, 0.9383], ["O", 0.5123, 0.732, 0.6804], ["Al", 0.6056, 0.8769, 0.5377], ["O", 0.4681, 0.413, 0.8948], ["O", 0.9017, 0.635, 0.7483], ["O", 0.7874, 0.6046, 0.8541], ["O", 0.2403, 0.3516, 0.8641], ["O", 0.103, 0.5473, 0.936], ["O", 0.6651, 0.99, 0.507], ["O", 0.4211, 0.9135, 0.4476], ["O", 0.3774, 0.4126, 0.4523], ["O", 0.333, 0.7967, 0.6293], ["Al", 0.3545, 0.4473, 0.8589], ["Si", 0.3748, 0.6762, 0.8365], ["O", 0.3985, 0.1333, 0.4942], ["O", 0.8136, 0.3829, 0.8175], ["O", 0.0752, 0.8894, 0.8149], ["O", 0.6076, 0.3504, 0.5797], ["Si", 0.4681, 0.4732, 0.7721], ["O", 0.4127, 0.5367, 0.8157], ["O", 0.8319, 0.9506, 0.6435], ["O", 0.2848, 0.3862, 0.6087], ["O", 0.3782, 0.3677, 0.7644], ["Al", 0.3111, 0.5389, 0.6219], ["O", 0.0036, 0.6189, 0.5252], ["Al", 0.8813, 0.9974, 0.6922], ["O", 0.3114, 0.1754, 0.5701], ["Si", 0.1103, 0.5628, 0.498], ["O", 0.2242, 0.8686, 0.5693], ["Al", 0.7399, 0.6517, 0.8995], ["O", 0.67, 0.1949, 0.9867], ["O", 0.4703, 0.5757, 0.7388], ["O", 0.073, 0.4696, 0.4648], ["O", 0.8914, 0.8507, 0.9809], ["O", 0.7118, 0.809, 0.7304], ["O", 0.1198, 0.1611, 0.9699], ["O", 0.6023, 0.5549, 0.5308], ["Si", 0.3369, 0.2214, 0.5253], ["Al", 0.5513, 0.6238, 0.5786], ["Al", 0.8692, 0.1621, 0.7468], ["O", 0.1921, 0.2325, 0.8007], ["Si", 0.3392, 0.8498, 0.9464], ["O", 0.9436, 0.3514, 0.6952], ["O", 0.6352, 0.2219, 0.9108], ["O", 0.0835, 0.4874, 0.7416], ["Si", 0.9684, 0.4904, 0.9307], ["Al", 0.7601, 0.9384, 0.8947], ["O", 0.9716, 0.1195, 0.7012], ["Si", 0.3363, 0.0601, 0.8858], ["Al", 0.1291, 0.1378, 0.6907], ["Si", 0.7009, 0.965, 0.6191], ["O", 0.5086, 0.7666, 0.5746], ["O", 0.4405, 0.5251, 0.5905], ["Si", 0.0374, 0.3575, 0.7313], ["O", 0.4231, 0.301, 0.9719], ["O", 0.7587, 0.2025, 0.4829], ["O", 0.604, 0.4371, 0.7794], ["O", 0.9688, 0.2878, 0.7665], ["Si", 0.172, 0.2345, 0.8478], ["O", 0.2402, 0.7607, 0.9308], ["O", 0.4127, 0.992, 0.6192], ["O", 0.1229, 0.063, 0.5328], ["O", 0.6093, 0.9063, 0.6533], ["Al", 0.7017, 0.4591, 0.5591], ["Al", 0.1661, 0.2987, 0.6188], ["O", 0.8574, 0.0004, 0.4595], ["Al", 0.7075, 0.9372, 0.7626], ["O", 0.2595, 0.736, 0.8193], ["Al", 0.8631, 0.779, 0.7449], ["Al", 0.487, 0.2784, 0.923], ["O", 0.5844, 0.9504, 0.7898], ["O", 0.019, 0.3172, 0.6235]]}, "structure_after_r2scan": {"lattice_angstrom": [[11.355, 0.0, 0.0], [0.0, 11.355, 0.0], [0.0, 0.0, 33.288]], "sites_fractional": [["Ga", 0.9691, 0.0126, 0.4239], ["In", 0.2625, 0.2727, 0.4301], ["Ga", 0.9688, 0.4655, 0.4236], ["In", 0.2556, 0.7875, 0.4379], ["Ga", 0.5096, 0.9969, 0.4125], ["In", 0.7365, 0.2511, 0.4197], ["Ga", 0.4851, 0.5003, 0.4191], ["In", 0.7493, 0.7678, 0.4399], ["P", 0.1113, 0.3651, 0.3831], ["P", 0.3784, 0.1317, 0.3835], ["P", 0.1004, 0.8757, 0.3896], ["P", 0.3678, 0.6418, 0.387], ["P", 0.6006, 0.3743, 0.38], ["P", 0.878, 0.1351, 0.3775], ["P", 0.6239, 0.8553, 0.3816], ["P", 0.8773, 0.6273, 0.3893], ["Ga", 0.0022, 0.2492, 0.3382], ["In", 0.2405, 0.9959, 0.3435], ["Ga", 0.9958, 0.7436, 0.3439], ["In", 0.2463, 0.5013, 0.3427], ["Ga", 0.4938, 0.2463, 0.3388], ["In", 0.7479, 0.9948, 0.3402], ["Ga", 0.4953, 0.7441, 0.3409], ["In", 0.751, 0.504, 0.3426], ["P", 0.1144, 0.125, 0.2985], ["P", 0.3856, 0.375, 0.2985], ["P", 0.1144, 0.625, 0.2985], ["P", 0.3856, 0.875, 0.2985], ["P", 0.6144, 0.125, 0.2985], ["P", 0.8856, 0.375, 0.2985], ["P", 0.6144, 0.625, 0.2985], ["P", 0.8856, 0.875, 0.2985], ["Ga", 0.0, 0.0, 0.2558], ["In", 0.25, 0.25, 0.2558], ["Ga", 0.0, 0.5, 0.2558], ["In", 0.25, 0.75, 0.2558], ["Ga", 0.5, 0.0, 0.2558], ["In", 0.75, 0.25, 0.2558], ["Ga", 0.5, 0.5, 0.2558], ["In", 0.75, 0.75, 0.2558], ["P", 0.1144, 0.375, 0.2132], ["P", 0.3856, 0.125, 0.2132], ["P", 0.1144, 0.875, 0.2132], ["P", 0.3856, 0.625, 0.2132], ["P", 0.6144, 0.375, 0.2132], ["P", 0.8856, 0.125, 0.2132], ["P", 0.6144, 0.875, 0.2132], ["P", 0.8856, 0.625, 0.2132], ["Ga", 0.0, 0.25, 0.1706], ["In", 0.25, 0.0, 0.1706], ["Ga", 0.0, 0.75, 0.1706], ["In", 0.25, 0.5, 0.1706], ["Ga", 0.5, 0.25, 0.1706], ["In", 0.75, 0.0, 0.1706], ["Ga", 0.5, 0.75, 0.1706], ["In", 0.75, 0.5, 0.1706], ["P", 0.1144, 0.125, 0.1279], ["P", 0.3856, 0.375, 0.1279], ["P", 0.1144, 0.625, 0.1279], ["P", 0.3856, 0.875, 0.1279], ["P", 0.6144, 0.125, 0.1279], ["P", 0.8856, 0.375, 0.1279], ["P", 0.6144, 0.625, 0.1279], ["P", 0.8856, 0.875, 0.1279], ["Ga", 0.9966, 0.0065, 0.0855], ["In", 0.2526, 0.2481, 0.085], ["Ga", 0.0072, 0.4974, 0.0841], ["In", 0.2505, 0.7482, 0.0834], ["Ga", 0.5005, 0.9988, 0.0863], ["In", 0.7569, 0.2443, 0.0849], ["Ga", 0.5045, 0.5022, 0.0866], ["In", 0.751, 0.7443, 0.0845], ["P", 0.1308, 0.3772, 0.0383], ["P", 0.3923, 0.1223, 0.0428], ["P", 0.119, 0.8911, 0.0447], ["P", 0.3915, 0.6176, 0.0413], ["P", 0.6337, 0.3899, 0.0465], ["P", 0.8924, 0.1291, 0.0389], ["P", 0.6157, 0.8786, 0.0424], ["P", 0.8845, 0.6118, 0.0409], ["Ga", 0.0132, 0.2579, 0.9932], ["In", 0.2267, 0.0411, 0.9971], ["Ga", 0.9775, 0.776, 0.0146], ["In", 0.3171, 0.4424, 0.9981], ["Ga", 0.5301, 0.2489, 0.0113], ["In", 0.7751, 0.9725, 0.0004], ["Ga", 0.4719, 0.7812, 0.0046], ["In", 0.7585, 0.4881, 0.9884], ["O", 0.4708, 0.233, 0.6241], ["O", 0.3608, 0.5438, 0.9458], ["O", 0.9933, 0.2399, 0.516], ["O", 0.5943, 0.2525, 0.8254], ["O", 0.4003, 0.9293, 0.7038], ["O", 0.2111, 0.1616, 0.6436], ["Al", 0.434, 0.8654, 0.6594], ["Si", 0.0174, 0.5844, 0.7668], ["Al", 0.9013, 0.2364, 0.8159], ["Al", 0.9084, 0.7944, 0.6513], ["O", 0.0277, 0.8473, 0.5232], ["O", 0.7756, 0.7088, 0.6555], ["O", 0.7209, 0.0151, 0.9393], ["Al", 0.439, 0.3514, 0.5873], ["Al", 0.2295, 0.6109, 0.9209], ["O", 0.8731, 0.4894, 0.6412], ["Al", 0.8815, 0.495, 0.8411], ["O", 0.6649, 0.0866, 0.6121], ["O", 0.0999, 0.7022, 0.7623], ["Al", 0.3571, 0.124, 0.6186], ["Al", 0.3873, 0.9678, 0.4932], ["Si", 0.9954, 0.7236, 0.5024], ["Si", 0.4865, 0.5809, 0.6901], ["O", 0.3783, 0.5278, 0.666], ["Si", 0.165, 0.804, 0.7893], ["O", 0.1217, 0.6843, 0.4755], ["O", 0.308, 0.5881, 0.8739], ["Al", 0.7402, 0.5582, 0.6456], ["O", 0.8002, 0.1816, 0.8554], ["O", 0.3118, 0.9792, 0.929], ["O", 0.7362, 0.2363, 0.7617], ["O", 0.771, 0.2854, 0.639], ["O", 0.7416, 0.7899, 0.9046], ["Al", 0.5173, 0.906, 0.8346], ["O", 0.7702, 0.0285, 0.7276], ["Al", 0.6484, 0.1521, 0.859], ["Si", 0.5021, 0.5204, 0.9279], ["O", 0.6807, 0.5559, 0.597], ["O", 0.6197, 0.7546, 0.4966], ["O", 0.9084, 0.0875, 0.7936], ["O", 0.1759, 0.993, 0.7016], ["O", 0.0191, 0.217, 0.8555], ["Al", 0.3616, 0.468, 0.5015], ["O", 0.1495, 0.2621, 0.7196], ["Si", 0.0892, 0.1516, 0.5005], ["O", 0.6077, 0.5757, 0.4478], ["Si", 0.2923, 0.9782, 0.7295], ["O", 0.8619, 0.184, 0.9337], ["O", 0.2149, 0.2326, 0.4959], ["O", 0.893, 0.9813, 0.8713], ["O", 0.4704, 0.7905, 0.9486], ["O", 0.2269, 0.5011, 0.5209], ["Al", 0.2715, 0.2409, 0.7593], ["Al", 0.178, 0.7543, 0.6138], ["Si", 0.5635, 0.6246, 0.4909], ["O", 0.6306, 0.0862, 0.4361], ["O", 0.3268, 0.1081, 0.7453], ["O", 0.937, 0.393, 0.9677], ["O", 0.5767, 0.6087, 0.9023], ["O", 0.448, 0.9206, 0.5375], ["Al", 0.6515, 0.77, 0.6818], ["Al", 0.638, 0.2331, 0.6172], ["O", 0.3999, 0.3372, 0.5316], ["O", 0.8331, 0.8653, 0.786], ["O", 0.8596, 0.366, 0.4474], ["O", 0.8077, 0.392, 0.532], ["O", 0.925, 0.8422, 0.7029], ["O", 0.6334, 0.995, 0.864], ["O", 0.0711, 0.0949, 0.4567], ["O", 0.9457, 0.4332, 0.8849], ["O", 0.8752, 0.722, 0.4798], ["Si", 0.6805, 0.3233, 0.7947], ["Si", 0.1511, 0.9133, 0.531], ["O", 0.3879, 0.9667, 0.8534], ["O", 0.4756, 0.7519, 0.8382], ["Al", 0.915, 0.1348, 0.8865], ["O", 0.4218, 0.6096, 0.493], ["O", 0.3253, 0.8704, 0.9955], ["O", 0.4169, 0.161, 0.8948], ["O", 0.0012, 0.5367, 0.8115], ["Si", 0.7232, 0.1596, 0.9431], ["O", 0.2413, 0.9032, 0.4928], ["O", 0.0382, 0.7954, 0.6273], ["Si", 0.7251, 0.045, 0.4718], ["O", 0.2556, 0.8847, 0.7645], ["O", 0.6192, 0.5375, 0.678], ["Al", 0.8661, 0.302, 0.4971], ["Al", 0.3828, 0.858, 0.5825], ["O", 0.1886, 0.6066, 0.607], ["Al", 0.9318, 0.9488, 0.8173], ["O", 0.5835, 0.4681, 0.9632], ["Si", 0.8959, 0.3516, 0.6475], ["O", 0.7006, 0.8786, 0.5781], ["O", 0.206, 0.1076, 0.8722], ["O", 0.8344, 0.5678, 0.936], ["O", 0.5029, 0.7235, 0.681], ["Al", 0.6006, 0.8644, 0.5377], ["O", 0.461, 0.4077, 0.8957], ["O", 0.8933, 0.6226, 0.7467], ["O", 0.779, 0.5966, 0.8516], ["O", 0.2342, 0.3428, 0.8653], ["O", 0.0923, 0.5481, 0.9337], ["O", 0.6573, 0.9779, 0.5058], ["O", 0.4158, 0.9057, 0.4463], ["O", 0.3785, 0.4081, 0.4519], ["O", 0.3284, 0.785, 0.6292], ["Al", 0.3474, 0.44, 0.8594], ["Si", 0.3666, 0.6667, 0.8351], ["O", 0.4038, 0.1204, 0.4946], ["O", 0.8066, 0.3723, 0.8161], ["O", 0.0677, 0.8806, 0.8127], ["O", 0.601, 0.3364, 0.5786], ["Si", 0.4599, 0.4632, 0.7715], ["O", 0.4047, 0.5263, 0.8151], ["O", 0.8274, 0.939, 0.6429], ["O", 0.2784, 0.3729, 0.6078], ["O", 0.3715, 0.3565, 0.7641], ["Al", 0.306, 0.5255, 0.6201], ["O", 0.0127, 0.6058, 0.5301], ["Al", 0.8747, 0.9862, 0.6918], ["O", 0.3077, 0.1648, 0.569], ["Si", 0.1125, 0.5493, 0.5002], ["O", 0.2208, 0.8551, 0.569], ["Al", 0.729, 0.6442, 0.8965], ["O", 0.6674, 0.1896, 0.9861], ["O", 0.4596, 0.5648, 0.738], ["O", 0.0677, 0.4594, 0.467], ["O", 0.8887, 0.8499, 0.98], ["O", 0.7045, 0.7974, 0.7294], ["O", 0.1188, 0.1601, 0.9693], ["O", 0.6013, 0.5437, 0.5298], ["Si", 0.3359, 0.2079, 0.524], ["Al", 0.5464, 0.6097, 0.5775], ["Al", 0.8602, 0.1524, 0.7461], ["O", 0.1853, 0.2255, 0.8013], ["Si", 0.3379, 0.8452, 0.9466], ["O", 0.9374, 0.3387, 0.6945], ["O", 0.6305, 0.2183, 0.9104], ["O", 0.0764, 0.4756, 0.7406], ["Si", 0.9596, 0.4865, 0.9289], ["Al", 0.7512, 0.9307, 0.8937], ["O", 0.9649, 0.1081, 0.7008], ["Si", 0.3318, 0.0519, 0.8857], ["Al", 0.1222, 0.1275, 0.6899], ["Si", 0.6965, 0.9527, 0.6185], ["O", 0.5064, 0.7535, 0.5744], ["O", 0.4341, 0.5112, 0.588], ["Si", 0.0306, 0.3452, 0.7308], ["O", 0.4237, 0.2964, 0.9706], ["O", 0.7806, 0.1754, 0.4807], ["O", 0.5966, 0.4291, 0.7784], ["O", 0.9617, 0.2763, 0.7661], ["Si", 0.1662, 0.2262, 0.8484], ["O", 0.238, 0.7591, 0.9297], ["O", 0.408, 0.98, 0.6181], ["O", 0.1197, 0.0523, 0.5347], ["O", 0.6048, 0.8918, 0.652], ["Al", 0.6962, 0.4445, 0.5584], ["Al", 0.1593, 0.2852, 0.6172], ["O", 0.8283, 0.959, 0.4507], ["Al", 0.6992, 0.9254, 0.7616], ["O", 0.2495, 0.7241, 0.8183], ["Al", 0.8553, 0.7672, 0.7442], ["Al", 0.4803, 0.2703, 0.9214], ["O", 0.5768, 0.9407, 0.7889], ["O", 0.0124, 0.3035, 0.6229]]}, "definitions": "The barrier for holes is the channel's valence edge less the insulator's, and that for electrons is the insulator's conduction edge less the channel's. By our own rule, the glass's valence edge passes over one filled level for every 20 anions, which in oxides usually puts it 0.2 to 0.7 eV under the highest, and with nitrogen can put it further. Its conduction edge passes over up to as many empty levels that are spread over fewer than ten atoms.", "run_times": ["r²SCAN and HSE06 on the channel's crystal in our DFT code (8 atoms): 85 s on 16 vCPUs (Intel Xeon).", "melt, quench and vibrations of the glass with PET-MAD, 6 runs (116 atoms): 2,317 to 2,415 s each on 4 vCPUs (AMD EPYC).", "r²SCAN relaxation of the glass in our DFT code, 6 runs (116 atoms): 118 to 211 s each on 16 vCPUs (AMD EPYC, Intel Xeon).", "levels of the glass in our DFT code, once with HSE06 and twice with dielectric-dependent PBE0, 6 runs (116 atoms): 167 to 314 s each on 16 vCPUs (AMD EPYC, Intel Xeon).", "melt and quench of the insulator on the channel with PET-MAD, 10 runs (254 atoms): 779 to 1,832 s each on 16 vCPUs (AMD EPYC, Intel Xeon).", "r²SCAN relaxation of the stack in our DFT code, 10 runs (254 atoms): 167 to 515 s each on 16 vCPUs (AMD EPYC, Intel Xeon)."]}